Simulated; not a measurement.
{"material": "amorphous SiO₂/largely crystalline HfO₂ with an oxide layer of 50% Bi and 50% La", "family": "dipole layers between amorphous silica and largely crystalline hafnia", "design": {"dopant": "La", "codopant": "Bi", "share": 50}, "added_cations_1e14_per_cm2": {"Bi": 3.63, "La": 3.63}, "method": "Learned potentials made this structure. NEP89 quenched the two films, and PET-MAD relaxed them, and then, with every mass set to 25 u, melted the middle of the stack at 5000 K, held it at 3200 K for 4.5 ps, cooled it to 1400 K in 9 ps and then to 100 K, and relaxed it. r²SCAN at 500 eV (PAW, Γ point, dipole correction) then relaxed it for up to 12 steps, towards 0.12 eV/Å. Atoms tagged 0 stayed where the potentials put them, and those tagged 2 moved as one body. The undoped stacks' and crystalline oxides' values were calculated beforehand in the DFT code, with the same PAW files. A threshold shift is the vacuum step of a blank, which is the same stack with a layer of HfO₂, less this stack's.", "check_against_measurements": "This method missed its check: for six elements, differences between mean shifts were 0.32 V off, where 0.25 was allowed and predicting no change gives 0.44. That supports a large change's direction, and not its size. The other quantities are unchecked. No measured shift was compared for Bi.", "limits": "There is no silicon channel, gate metal or fixed charge, and the layer was put at the interface by hand. The potentials have no explicit long-range electrostatics. PET-MAD's energies favour large dipoles more than r²SCAN's do, so it probably exaggerates differences between layers. The slab's free faces can set its gap. The melt's height is fixed by an assumed volume for each oxide, which the added thickness mostly repeats.", "note": "This is one small glass. Its step scatters from glass to glass by 0.6 to 1.2 V, depending on the layer, so only the mean of many is a prediction. A state's shares are as the DFT code divides it among the atoms, and another division would give other shares.", "zero_of_the_shifts": "The blank only adds HfO₂ to HfO₂, which should shift nothing, yet its vacuum step lies 0.26 ± 0.05 V from that of the stack with no layer, for an unknown cause. So the zero of these shifts is unsure by about that much, and those from the blank were mostly more negative than the measured ones.", "threshold_shift_of_all_cells_V": {"mean": -0.727, "standard_error": 0.077, "cells": 128, "mean_from_the_stack_with_no_layer": -0.463}, "r2SCAN": {"vacuum_step_hafnia_less_silica_eV": -0.587, "slab_gap_eV": 3.46, "highest_filled_state_shares": {"O": 0.85, "Si": 0.0, "Hf": 0.03, "Bi": 0.09, "La": 0.02}, "lowest_empty_state_shares": {"O": 0.46, "Si": 0.0, "Hf": 0.09, "Bi": 0.43, "La": 0.02}, "threshold_shift_V": -0.379, "largest_force_left_eV_per_angstrom": 0.077, "dopants": {"Bi": {"effective_coordination_number": 4.02, "oxygen_bond_angstrom": 2.23, "share_of_its_oxygens_on_Si": 0.35, "share_of_its_oxygens_on_Hf": 0.59}, "La": {"effective_coordination_number": 4.89, "oxygen_bond_angstrom": 2.4, "share_of_its_oxygens_on_Si": 0.47, "share_of_its_oxygens_on_Hf": 0.53}}, "Si_O_Si_bridges": 42, "oxygens_on_one_Si": 12, "O_O_bonds": 0}, "HSE06_on_that_structure": {"vacuum_step_hafnia_less_silica_eV": -0.668, "slab_gap_eV": 4.257}, "structure_from_the_learned_potentials": {"cell_angstrom": [10.5, 10.5, 30.0], "elements": "O Si Si Si O O O Si O O O O O O O Si O O Si Si O O Si O O Si O O Si O Si O Si O Si O O O Si O O O O O Si Si O O O Si O O O O Si O O Si O O O O O Si O Si O Si Si Si O O O O Hf O O O Hf Hf O Hf O Hf Hf O O Hf O O O O Hf O O O O Hf Hf O O O Hf O O Hf O O O O Hf O Hf Hf O O Hf Hf Hf O O O O O O O O O Hf O O Hf Hf Hf Hf O O O O Hf O O O O O O O O Bi O Bi O Bi O O La O O O La La La Bi O", "tags": "00010101100101010011101101110001011110000001000010010101011110101100010112121211111222221212111212222222112122211212121121221211112122121122211111111111111111111111", "positions_angstrom": [[7.743, 0.365, 5.79], [9.655, 6.299, 8.409], [7.18, 1.645, 6.665], [7.111, 4.176, 12.427], [1.966, 5.513, 5.992], [2.696, 3.937, 9.946], [10.245, 7.582, 7.624], [1.668, 9.002, 10.408], [2.006, 1.744, 11.187], [6.762, 8.245, 5.596], [7.498, 1.3, 8.243], [0.532, 10.129, 10.717], [8.402, 5.485, 7.758], [6.231, 7.959, 11.498], [0.429, 5.288, 8.331], [0.215, 6.946, 14.159], [3.124, 0.401, 7.017], [3.268, 7.054, 7.755], [9.837, 7.331, 11.22], [2.209, 3.352, 11.366], [6.254, 2.792, 12.253], [9.973, 4.476, 6.039], [5.38, 6.561, 11.404], [4.327, 6.482, 12.614], [5.882, 6.712, 7.583], [6.473, 3.726, 15.278], [6.468, 5.361, 11.55], [7.212, 9.898, 13.03], [1.796, 0.036, 7.887], [5.55, 1.588, 6.466], [4.544, 6.226, 8.341], [0.827, 7.64, 10.636], [3.195, 3.532, 8.433], [9.199, 6.529, 9.961], [9.915, 3.062, 12.122], [10.021, 7.98, 15.239], [9.874, 2.245, 13.489], [1.057, 1.199, 8.781], [6.973, 10.341, 8.792], [4.412, 6.795, 5.456], [4.245, 4.676, 7.959], [9.366, 8.758, 5.604], [4.045, 2.17, 8.542], [7.089, 7.758, 16.24], [7.913, 9.271, 6.185], [8.308, 4.665, 6.361], [7.144, 5.593, 5.558], [2.264, 9.379, 8.932], [3.306, 3.542, 12.563], [2.872, 6.86, 6.177], [5.365, 10.351, 8.434], [4.698, 6.469, 9.93], [7.734, 9.245, 7.834], [2.806, 8.966, 11.576], [6.051, 6.814, 5.971], [9.932, 2.032, 10.817], [7.751, 3.126, 6.335], [7.336, 9.138, 11.616], [8.874, 8.6, 11.519], [9.958, 6.687, 12.727], [7.111, 4.547, 14.021], [1.903, 3.441, 7.421], [8.629, 4.012, 11.911], [0.908, 4.65, 6.898], [0.8, 3.968, 11.91], [2.3, 8.898, 13.14], [0.64, 10.018, 6.916], [0.274, 8.526, 6.424], [4.538, 0.976, 7.584], [0.711, 1.175, 10.353], [1.712, 7.989, 5.786], [7.174, 10.146, 10.355], [5.948, 4.215, 20.929], [2.225, 5.85, 22.722], [5.152, 6.159, 20.34], [10.198, 2.355, 22.516], [1.327, 0.339, 20.94], [2.226, 9.35, 22.725], [9.776, 2.364, 20.325], [9.816, 6.213, 20.233], [10.32, 9.477, 18.088], [2.454, 7.007, 19.162], [6.06, 2.822, 18.56], [3.691, 9.349, 24.123], [6.356, 0.606, 23.021], [7.471, 2.357, 22.723], [4.943, 5.855, 22.538], [6.356, 7.604, 23.021], [7.226, 2.347, 15.621], [4.986, 0.603, 24.495], [9.012, 8.072, 20.427], [7.802, 4.106, 24.539], [7.494, 9.42, 20.386], [8.476, 10.378, 16.15], [9.104, 0.305, 20.477], [7.468, 9.356, 22.726], [0.978, 9.743, 13.324], [3.691, 2.349, 24.123], [8.948, 2.354, 24.103], [10.24, 7.604, 24.47], [7.8, 0.607, 24.538], [10.197, 5.853, 22.516], [3.69, 5.849, 24.12], [4.943, 9.355, 22.54], [6.34, 7.766, 20.92], [5.3, 2.422, 20.319], [2.543, 7.599, 24.539], [6.198, 0.577, 20.807], [2.543, 4.099, 24.538], [4.987, 7.601, 24.496], [1.111, 0.599, 23.004], [5.271, 10.199, 15.864], [7.657, 4.069, 18.376], [1.111, 4.099, 23.001], [1.513, 3.929, 17.244], [2.543, 0.599, 24.544], [2.042, 3.636, 19.27], [8.948, 5.853, 24.103], [8.82, 8.522, 17.114], [8.872, 4.377, 20.074], [10.242, 4.101, 24.472], [4.529, 6.78, 15.574], [10.239, 0.604, 24.471], [4.987, 4.103, 24.497], [3.605, 7.632, 20.81], [4.944, 2.356, 22.54], [3.428, 5.169, 19.675], [6.609, 5.802, 18.892], [0.164, 9.455, 20.075], [7.404, 9.262, 18.442], [2.226, 2.348, 22.725], [5.796, 6.585, 17.129], [1.111, 7.6, 23.001], [8.947, 9.354, 24.103], [0.321, 5.561, 17.041], [7.47, 5.855, 22.724], [2.22, 9.123, 18.989], [0.879, 3.786, 20.9], [7.801, 7.604, 24.538], [6.356, 4.105, 23.022], [10.196, 9.354, 22.516], [0.837, 0.517, 15.773], [0.942, 7.556, 20.723], [8.569, 2.232, 18.662], [1.786, 7.069, 17.171], [6.428, 4.699, 16.574], [3.454, 9.3, 14.181], [4.884, 3.431, 14.824], [3.478, 9.76, 20.658], [4.46, 7.213, 18.462], [5.559, 8.636, 14.499], [3.469, 2.291, 19.734], [4.652, 2.016, 13.264], [9.184, 4.312, 17.03], [0.596, 5.583, 14.954], [10.157, 2.101, 16.832], [0.65, 2.094, 18.956], [9.407, 6.771, 18.119], [0.896, 5.57, 19.105], [1.983, 9.367, 16.527], [3.21, 5.456, 14.293], [9.514, 0.013, 13.964], [6.698, 0.709, 17.082], [1.772, 7.39, 13.69]]}, "structure_after_r2SCAN": {"cell_angstrom": [10.5, 10.5, 30.0], "elements": "O Si Si Si O O O Si O O O O O O O Si O O Si Si O O Si O O Si O O Si O Si O Si O Si O O O Si O O O O O Si Si O O O Si O O O O Si O O Si O O O O O Si O Si O Si Si Si O O O O Hf O O O Hf Hf O Hf O Hf Hf O O Hf O O O O Hf O O O O Hf Hf O O O Hf O O Hf O O O O Hf O Hf Hf O O Hf Hf Hf O O O O O O O O O Hf O O Hf Hf Hf Hf O O O O Hf O O O O O O O O Bi O Bi O Bi O O La O O O La La La Bi O", "tags": "00010101100101010011101101110001011110000001000010010101011110101100010112121211111222221212111212222222112122211212121121221211112122121122211111111111111111111111", "positions_angstrom": [[7.743, 0.365, 5.79], [9.655, 6.299, 8.409], [7.18, 1.645, 6.665], [7.294, 4.148, 12.216], [1.966, 5.513, 5.992], [2.76, 3.954, 9.941], [10.245, 7.582, 7.624], [1.724, 8.983, 10.407], [2.176, 1.72, 11.141], [6.762, 8.245, 5.596], [7.498, 1.3, 8.243], [0.652, 10.15, 10.802], [8.402, 5.485, 7.758], [6.392, 7.86, 11.417], [0.429, 5.288, 8.331], [0.457, 6.724, 13.962], [3.124, 0.401, 7.017], [3.268, 7.054, 7.755], [9.895, 7.319, 11.174], [2.413, 3.319, 11.378], [6.572, 2.688, 12.098], [9.973, 4.476, 6.039], [5.497, 6.473, 11.336], [4.541, 6.382, 12.599], [5.882, 6.712, 7.583], [6.754, 3.716, 15.067], [6.567, 5.244, 11.293], [7.262, 9.891, 12.934], [1.796, 0.036, 7.887], [5.55, 1.588, 6.466], [4.544, 6.226, 8.341], [0.86, 7.636, 10.552], [3.195, 3.532, 8.433], [9.192, 6.546, 9.94], [10.104, 3.157, 12.124], [10.321, 7.568, 15.235], [10.033, 2.4, 13.525], [1.057, 1.199, 8.781], [6.973, 10.341, 8.792], [4.412, 6.795, 5.456], [4.245, 4.676, 7.959], [9.366, 8.758, 5.604], [4.045, 2.17, 8.542], [7.306, 7.827, 15.911], [7.913, 9.271, 6.185], [8.308, 4.665, 6.361], [7.144, 5.593, 5.558], [2.264, 9.379, 8.932], [3.562, 3.435, 12.512], [2.872, 6.86, 6.177], [5.365, 10.351, 8.434], [4.704, 6.487, 9.914], [7.734, 9.245, 7.834], [2.914, 8.882, 11.504], [6.051, 6.814, 5.971], [10.083, 2.012, 10.917], [7.751, 3.126, 6.335], [7.418, 9.089, 11.553], [8.98, 8.622, 11.496], [10.039, 6.603, 12.625], [7.259, 4.585, 13.788], [1.903, 3.441, 7.421], [8.844, 4.09, 11.769], [0.908, 4.65, 6.898], [1.023, 3.97, 11.919], [2.429, 8.652, 13.055], [0.64, 10.018, 6.916], [0.274, 8.526, 6.424], [4.538, 0.976, 7.584], [0.84, 1.181, 10.376], [1.712, 7.989, 5.786], [7.215, 10.131, 10.334], [6.293, 4.262, 20.556], [2.582, 5.923, 22.355], [5.49, 6.225, 20.015], [10.555, 2.428, 22.148], [1.643, 0.437, 20.566], [2.583, 9.423, 22.358], [10.203, 2.397, 19.909], [10.144, 6.266, 19.927], [10.602, 9.5, 17.744], [2.788, 7.071, 18.83], [6.445, 2.786, 18.233], [4.048, 9.422, 23.755], [6.713, 0.679, 22.653], [7.828, 2.43, 22.356], [5.3, 5.928, 22.171], [6.713, 7.677, 22.654], [7.644, 2.407, 15.38], [5.343, 0.676, 24.128], [9.348, 8.147, 20.151], [8.159, 4.179, 24.172], [7.833, 9.481, 20.058], [8.727, 10.302, 15.746], [9.448, 0.372, 20.094], [7.825, 9.429, 22.358], [0.993, 9.289, 13.31], [4.048, 2.422, 23.755], [9.305, 2.427, 23.736], [10.598, 7.678, 24.103], [8.157, 0.68, 24.171], [10.554, 5.926, 22.148], [4.047, 5.922, 23.753], [5.3, 9.428, 22.172], [6.673, 7.837, 20.571], [5.62, 2.47, 19.969], [2.9, 7.672, 24.172], [6.543, 0.637, 20.455], [2.9, 4.172, 24.171], [5.344, 7.674, 24.128], [1.469, 0.672, 22.636], [5.526, 10.417, 15.41], [7.997, 4.103, 18.108], [1.468, 4.172, 22.633], [1.91, 4.128, 16.822], [2.9, 0.672, 24.176], [2.396, 3.724, 18.848], [9.305, 5.926, 23.736], [9.071, 8.534, 16.829], [9.245, 4.399, 19.77], [10.599, 4.174, 24.104], [4.772, 6.694, 15.418], [10.596, 0.677, 24.104], [5.344, 4.176, 24.129], [3.92, 7.712, 20.495], [5.301, 2.429, 22.172], [3.779, 5.255, 19.299], [6.962, 5.86, 18.608], [0.489, 9.506, 19.744], [7.683, 9.293, 18.123], [2.583, 2.421, 22.357], [6.112, 6.603, 16.874], [1.468, 7.673, 22.633], [9.304, 9.427, 23.736], [0.582, 5.764, 16.734], [7.827, 5.928, 22.356], [2.523, 9.193, 18.68], [1.28, 3.83, 20.515], [8.158, 7.677, 24.17], [6.713, 4.178, 22.654], [10.554, 9.427, 22.148], [0.96, 0.596, 15.353], [1.279, 7.61, 20.379], [8.984, 2.3, 18.249], [2.136, 7.161, 16.846], [6.705, 4.699, 16.341], [3.529, 9.176, 14.095], [5.191, 3.256, 14.704], [3.821, 9.823, 20.314], [4.814, 7.325, 18.184], [5.724, 8.608, 14.305], [3.818, 2.369, 19.309], [4.988, 1.862, 13.122], [9.462, 4.494, 16.751], [0.852, 5.319, 14.67], [10.494, 2.393, 16.322], [1.047, 2.199, 18.486], [9.684, 6.86, 17.908], [1.216, 5.643, 18.758], [2.131, 9.5, 16.271], [3.425, 5.263, 14.338], [9.706, 0.089, 13.639], [7.02, 0.746, 16.723], [2.009, 7.089, 13.444]]}, "run_times": ["melt and quench of 2 cells with the learned potential PET-MAD, 64 runs (164 atoms): 2,328 to 7,603 s each on 4 vCPUs (AMD EPYC, Intel Xeon).", "r²SCAN relaxation, 128 runs (164 atoms): 131 to 1,027 s each on 16 vCPUs (AMD EPYC, Intel Xeon).", "HSE06 single point, 4 runs (164 atoms): 417 to 1,067 s each on 16 vCPUs (AMD EPYC, Intel Xeon)."]}